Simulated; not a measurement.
{"formula": "C14H17NO3S", "space_group": "P2_1", "property": "effective masses", "method": {"name": "r²SCAN+rVV10 without spin–orbit coupling or phonons, as the bare bands' conductivity masses, averaged over each edge's carriers at 300 K", "program": "The DFT code and BoltzTraP2 26.3.1"}, "notes": ["A carrier's mass is the harmonic mean over directions.", "The distance to the next band is the least at one k-point, among the states within 0.1 eV of the edge.", "A density-of-states mass gives the effective density of states at 300 K, and can lie under the conductivity mass where a band isn't parabolic.", "Values are capped at 50 mₑ. A heavier mass is only rough, and the interpolation's noise can make it far too light.", "Coordinates of k are in the reciprocal axes of the conventional cell.", "The remaining notes are on the crystal's structure and ground state.", "In a crystal of molecules, the gap in r²SCAN+rVV10 was typically 35 to 45% narrower than by G₀W₀ in our tests."], "values": {"electron_mass_mₑ": 5.3, "electron_masses_by_direction_mₑ": {"along a": 2.7, "along b": 5.7, "normal to the ab plane": 38}, "electron_density_of_states_mass_mₑ": 6.7, "effective_density_of_conduction_states_at_300_K_per_cm3": 4.3e+20, "conduction_bottom_at": "zone-boundary point k = (0.5, 0, 0)", "distance_to_the_next_conduction_band_eV": 0.0, "hole_mass_mₑ": 17, "hole_masses_by_direction_mₑ": {"along a": 9.1, "along b": 20, "normal to the ab plane": "over 50"}, "hole_density_of_states_mass_mₑ": 10, "effective_density_of_valence_states_at_300_K_per_cm3": 8e+20, "valence_top_at": "zone-boundary point k = (0.5, 0, −0.5)", "distance_to_the_next_valence_band_eV": 0.0}, "structure": {"cell": {"a": 5.592, "b": 8.842, "c": 13.007, "beta": 97.5}, "sites": [["C", "2a", 0.0373, 0, 0.227], ["C", "2a", 0.1053, 0.1832, 0.0976], ["C", "2a", 0.1273, 0.66, 0.9538], ["C", "2a", 0.1954, 0.4756, 0.8223], ["C", "2a", 0.1883, 0.1038, 0.1872], ["C", "2a", 0.215, 0.7468, 0.0503], ["C", "2a", 0.2247, 0.0016, 0.8192], ["C", "2a", 0.275, 0.555, 0.9125], ["C", "2a", 0.273, 0.8092, 0.68], ["C", "2a", 0.3226, 0.4583, 0.3721], ["C", "2a", 0.35, 0.9419, 0.7326], ["C", "2a", 0.4013, 0.3252, 0.4214], ["C", "2a", 0.396, 0.75, 0.603], ["C", "2a", 0.4481, 0.5161, 0.2955], ["H", "2a", 0.0379, 0.9633, 0.8124], ["H", "2a", 0.1156, 0.7505, 0.7003], ["H", "2a", 0.1268, 0.334, 0.5132], ["H", "2a", 0.1369, 0.7028, 0.117], ["H", "2a", 0.1611, 0.8654, 0.0425], ["H", "2a", 0.1652, 0.5173, 0.3922], ["H", "2a", 0.2222, 0.2656, 0.0672], ["H", "2a", 0.2262, 0.1249, 0.82], ["H", "2a", 0.2078, 0.1566, 0.4854], ["H", "2a", 0.3136, 0.397, 0.7894], ["H", "2a", 0.3153, 0.9614, 0.8939], ["H", "2a", 0.3693, 0.1218, 0.2261], ["H", "2a", 0.3359, 0.6457, 0.564], ["H", "2a", 0.3824, 0.2692, 0.5726], ["H", "2a", 0.4109, 0.7409, 0.0683], ["H", "2a", 0.3873, 0.6212, 0.258], ["H", "2a", 0.457, 0.5368, 0.9507], ["O", "2a", 0.0166, 0.7545, 0.3343], ["O", "2a", 0.0698, 0.9898, 0.4293], ["O", "2a", 0.4022, 0.8897, 0.3446], ["N", "2a", 0.271, 0.2657, 0.5026], ["S", "2a", 0.1405, 0.8995, 0.3419]], "relaxed_in": "r²SCAN+rVV10", "starting_structure": "a measured one from the Crystallography Open Database"}, "ground_state": {"method": "r²SCAN+rVV10", "program": "dft", "energy_above_hull_meV_per_atom": 142, "magnetic_order": "none"}, "notes_on_the_results": {"notes": ["The valence band comes within 0.02 eV of its top at the zone-boundary point k = (0.5, 0, 0) too.", "Holes, whose edge lies at the zone-boundary point k = (0.5, 0, −0.5): 9.08 mₑ along a, 19.5 along b and 55 normal to the ab plane, with a harmonic mean of 16.7. Their band comes within 0.02 eV of that edge at the zone-boundary point k = (0.5, 0, 0), where the gap counts as direct. Their density-of-states mass, with all bands and valleys, is 10.0 mₑ. At the edge's own wavevector, the next band lies 0.05 eV lower. Among the states within 0.1 eV of the edge, that vertical distance falls to zero."], "on_the_method": {"known_error": "We have no test on crystals of molecules or on bands as narrow as its electrons' and holes', whose masses depend strongly on the functional, and whose real carriers often hop as small polarons."}}, "run_times": {"this_property": ["r²SCAN+rVV10 single point with band energies, 5 runs (72 atoms, 16 k-points): from 43 s (bands at 33 k-points) to 3.8 min (bands at 320 k-points) on 16 vCPUs (Intel Xeon), summing to 9.2 min.", "BoltzTraP2, band interpolation and Boltzmann transport (72 atoms, 16 bands, 253 irreducible k-points): 5 s on 4 vCPUs (AMD EPYC).", "Together these used 2.5 vCPU-hours."]}}